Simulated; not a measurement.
{"formula": "Pm3MgAlS7", "space_group": "P6_3", "property": "relaxed structure and formation energy", "method": {"name": "r²SCAN", "program": "our DFT code", "known_error": "On compounds of trivalent lanthanides with 4f in the core in our tests, it missed measured volumes by 1.5% and five formation enthalpies by 0.1 eV per atom on average. Its competing phases and elements may have used any of our builds. Put on one zero, their energies agreed within 0.13 meV per atom in nine of ten, but about one magnetic run in fifty ended in another state."}, "notes": ["A learned potential took the relaxation's first steps, and DFT finished it. No distortion of lower symmetry was looked for, except any that an order of spins or orbitals brings, so the crystal may be unstable against one.", "The hull is built from a list of measured and predicted phases of these elements, in the same method. Most of those were relaxed by a learned potential and then loosely by DFT, which in a few left the potential's cell as it was.", "The density takes Pm's mass number as 145.", "A label such as S1 counts that element's sites, in the structure's order.", "Our list of phases has no other structure of this formula, so none was compared.", "Pm is calculated as trivalent, with its 4f electrons held in the core, so their moment and levels are left out. Its PAW file is pslibrary's, regenerated with an added f projector that was set by agreement with VASP.", "Holding 4f in the core leaves false steps in formation energy from one lanthanide to the next. The energy above the hull mostly cancels these steps. A frozen 4f shell overstates the lanthanides' contraction. In our r²SCAN tests against measured cells, insulators' volumes were typically 2% too large with Pr or Nd and 1 to 2% too small with Dy to Tm, against 0.5% too large with Y, La or Lu.", "Promethium has no stable isotope, so this crystal is radioactive.", "The gap in r²SCAN is usually too narrow, but the 4f levels that are left out, above all Pr's and Tb's, can really lie inside a wide gap, and make the real one narrower still."], "values": {"formation_energy_eV_per_atom": -2.06, "energy_above_hull_meV_per_atom": 0, "band_gap_eV": 2.91, "gap_is_direct": false, "least_direct_gap_eV": 3.15, "density_g_per_cm3": 4.47, "volume_Å3_per_atom": 22.01, "magnetic_order_without_4f_moments": "none", "dimensions_of_bonding": 3, "is_polar": true, "nearest_neighbours_Å": {"Al–S": 2.23, "Mg–S": 2.54, "Pm–S": 2.82}, "neighbours": {"Pm": "7 S at 2.82 to 3.05 Å [1 more S at 3.76 Å]", "Mg": "6 S (3 at 2.54 and 3 at 2.62 Å) [MgS₆ octahedron, angles 86 to 92°]", "Al": "4 S (1 at 2.23 and 3 at 2.25 Å) [AlS₄ tetrahedron, angles 104 to 114°]", "S1": "1 Al at 2.23 Å and 3 Pm at 2.84 Å", "S2": "1 Al at 2.25 Å and 3 Pm (1 at 2.82, 1 at 2.90 and 1 at 3.05 Å)", "S3": "2 Mg at 2.54 and 2.62 Å and 3 Pm (1 at 2.87, 1 at 2.90 and 1 at 2.95 Å)"}, "shortest_distances_of_other_pairs_Å": {"Mg–Mg": 3.09, "Pm–Mg": 3.47, "Pm–Al": 3.62}, "lowest_mixture_of_other_formulas": [{"formula": "Pm3AlS6", "space_group": "Cmc2_1", "share_of_atoms": 0.833, "formation_energy_eV_per_atom": -2.134, "structure_is_from": "Alexandria"}, {"formula": "MgS", "space_group": "Fm-3m", "share_of_atoms": 0.167, "formation_energy_eV_per_atom": -1.677, "structure_is_from": "the Materials Project"}], "energy_above_that_mixture_meV_per_atom": -3}, "structure": {"cell": {"a": 9.928, "c": 6.188}, "sites": [["Pm", "6c", 0.1501, 0.379, 0], ["Mg", "2a", 0, 0, 0.3157], ["Al", "2b", "1/3", "2/3", 0.422], ["S", "2b", "1/3", "2/3", 0.7824], ["S", "6c", 0.0966, 0.5749, 0.2726], ["S", "6c", 0.0987, 0.239, 0.5755]], "relaxed_in": "r²SCAN", "before_relaxation": {"source": "a guess, made by putting other elements into another crystal's structure, and relaxing or resizing it with learned potentials", "space_group": "P6_3", "cell": {"a": 9.974, "c": 6.17}, "sites": [["Pm", "6c", 0.1484, 0.379, 0], ["Mg", "2a", 0, 0, 0.315], ["Al", "2b", "1/3", "2/3", 0.4204], ["S", "2b", "1/3", "2/3", 0.7829], ["S", "6c", 0.097, 0.5771, 0.2696], ["S", "6c", 0.0979, 0.2399, 0.5739]]}}, "notes_on_the_results": {"notes": ["Through its 7 S, Pm shares a face with 1 Mg, edges with 4 Pm, 1 Mg and 1 Al, and corners with 6 Pm, 1 Mg and 2 Al. Through its 6 S, Mg shares faces with 3 Pm and 2 Mg, edges with 3 Pm, and corners with 3 Pm. Through its 4 S, Al shares edges with 3 Pm, and corners with 6 Pm.", "The formation energy is relative to double hcp Pm, hcp Mg, fcc Al and orthorhombic S₈.", "The relaxed crystal is itself among the listed phases, one built by analogy with a form of La₃MgAlS₇.", "No moments survive from a start with parallel spins.", "The band gap is indirect, from Γ to a point near k = (0.33, 0.33, 0.43). The least direct gap lies at Γ. Here k is in the reciprocal axes of the conventional cell."]}, "run_times": {"relaxation_and_ground_state": ["The learned potential PET-OMat, first guess at the structure, which DFT may not use (24 atoms): 7 s on 4 vCPUs (AMD EPYC).", "Our DFT code, r²SCAN single point (24 atoms, 36 k-points, spin-polarised): 68 s on 4 vCPUs (Intel Xeon).", "Our DFT code, r²SCAN single point (24 atoms, 96 k-points): 12 s on 16 vCPUs (Intel Xeon).", "Our DFT code, r²SCAN relaxation (24 atoms, 36 k-points, 6 steps): 18 s on 16 vCPUs (Intel Xeon).", "Our DFT code, r²SCAN single point with band energies, 3 runs (24 atoms, 36 k-points): from 15 s (bands at 29 k-points) to 53 s (bands at 53 k-points) on 16 vCPUs (Intel Xeon), summing to 84 s.", "Together these used 35 vCPU-minutes."]}}